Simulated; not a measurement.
{"formula": "TlLa3O6", "space_group": "Cmc2_1", "property": "electric field gradients and quadrupole couplings", "method": {"name": "r²SCAN", "program": "dft", "known_error": "In our tests on 74 crystals, 83 quadrupole couplings of various elements lay typically 10% from the measured ones, and within 25% four times in five, though small ones can be far off."}, "notes": ["The gradients are for atoms at rest. Vzz is the tensor's principal value of largest size. A coupling is the size of eQVzz/h, for the isotope's tabulated quadrupole moment Q (Stone, IAEA, INDC(NDS)-0833, 2021). A site's number counts its element's sites in the structure's order.", "Spin–orbit coupling is left out, which can move the gradients at and beside Tl. In our tests it moved some heavy elements' by next to nothing, and Bi's in Bi₂Se₃ by over half.", "We haven't compared a gradient at Tl with measurement, so the known error doesn't cover it.", "The remaining notes are on the crystal's structure and ground state.", "The gap in r²SCAN is typically 20 to 30% too narrow, by our tests."], "caution": "Some of these results are doubtful; see the notes after them.", "values": {"sites": {"Tl": {"Vzz_1e21_V_per_m2": -23.6, "asymmetry": 0.57}, "La1": {"Vzz_1e21_V_per_m2": 2.64, "asymmetry": 0.08, "Vzz_axis": "along a", "isotope": "139La", "quadrupole_coupling_size_MHz": 13.1, "highest_NQR_line_MHz": 2.81}, "La2": {"Vzz_1e21_V_per_m2": 13.1, "asymmetry": 0.98, "isotope": "139La", "quadrupole_coupling_size_MHz": 65.4, "highest_NQR_line_MHz": 12.6}, "O1": {"Vzz_1e21_V_per_m2": 10.1, "asymmetry": 0.13, "isotope": "17O", "quadrupole_coupling_size_MHz": 6.27, "highest_NQR_line_MHz": 1.87}, "O2": {"Vzz_1e21_V_per_m2": 13.0, "asymmetry": 0.0, "isotope": "17O", "quadrupole_coupling_size_MHz": 8.02, "highest_NQR_line_MHz": 2.41}, "O3": {"Vzz_1e21_V_per_m2": -0.72, "asymmetry": 0.48, "isotope": "17O", "quadrupole_coupling_size_MHz": 0.444, "highest_NQR_line_MHz": 0.128}, "O4": {"Vzz_1e21_V_per_m2": 7.86, "asymmetry": 0.03, "isotope": "17O", "quadrupole_coupling_size_MHz": 4.87, "highest_NQR_line_MHz": 1.46}}}, "structure": {"cell": {"a": 9.492, "b": 11.925, "c": 5.889}, "sites": [["Tl", "4a", 0, 0.1786, 0], ["La", "4a", 0, 0.3975, 0.4349], ["La", "8b", 0.1982, 0.1077, 0.483], ["O", "4a", 0, 0.0258, 0.1968], ["O", "4a", 0, 0.2198, 0.6543], ["O", "8b", 0.1595, 0.4855, 0.7106], ["O", "8b", 0.1617, 0.2645, 0.2049]], "relaxed_in": "r²SCAN", "starting_structure": "a calculated one from the Open Quantum Materials Database"}, "ground_state": {"method": "r²SCAN", "program": "dft", "energy_above_hull_meV_per_atom": 0, "magnetic_order": "none"}, "notes_on_the_results": {"notes": ["Where the asymmetry is near 1, Vzz's sign and axis say little."]}, "run_times": {"this_property": ["r²SCAN single point with electric field gradients (20 atoms, 120 k-points): 60 s on 4 vCPUs (Intel Xeon)."]}}